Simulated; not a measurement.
{"formula": "WPt9Al2", "space_group": "P4/mmm", "property": "vacancy", "of": {"defect": "Pt vacancy", "site": ["Pt", "2e", 0, 0.5, 0.5], "charge": 0}, "method": {"name": "r²SCAN supercell, relaxed in a fixed cell", "program": "dft", "known_error": "In 25 pure metals the vacancy's energy was 0.3 eV from the measured one on average and up to 1.1 eV off; no alloy or metallic compound was checked, and of magnetic compounds only two oxides, whose O vacancies were 0.3 and 0.9 eV too high."}, "notes": ["It is in a supercell of 96 atoms that repeats every 11.1 Å.", "In the compound the chemical potential of Pt is at most its element's, and wherever it is lower, the vacancy costs less by as much.", "An element's sites are numbered in the order in which the structure lists them.", "The values leave out spin–orbit coupling."], "values": {"formation_energy_with_its_atom_put_in_its_element_eV": 1.35, "the_same_with_no_atom_moved_eV": 1.73, "element_as": "fcc Pt (space group Fm-3m)", "change_of_net_moment_muB": 0.0}, "structure": {"cell": {"a": 3.912, "c": 11.738}, "sites": [["W", "1a", 0, 0, 0], ["Pt", "1c", 0.5, 0.5, 0], ["Pt", "2e", 0, 0.5, 0.5], ["Pt", "2h", 0.5, 0.5, 0.3323], ["Pt", "4i", 0, 0.5, 0.1641], ["Al", "2g", 0, 0, 0.343]], "relaxed_in": "r²SCAN", "starting_structure": "a calculated one, made by putting other elements into a structure from the Materials Project or the Crystallography Open Database and relaxing it with the learned potential PET-OMat"}, "ground_state": {"method": "r²SCAN", "program": "dft", "energy_above_hull_meV_per_atom": 28, "magnetic_order": "none"}, "notes_on_the_results": {"notes": ["Of the sites that DFT relaxed, the cheapest is Pt2.", "Relaxing moves the nearest atoms: 4 Al by 0.15 Å inwards; 8 Pt by 0.07 Å inwards.", "A learned potential (PET-OMat) gave DFT its first guesses, and found no other low minimum by pushing the atoms around this vacancy. Also relaxed: Pt1, 0.02 eV higher (its largest move is Pt's 0.11 Å); Pt4, 0.13 eV higher (its largest move is Pt's 0.11 Å); Pt3, 0.17 eV higher (its largest move is Pt's 0.07 Å). Part of that comparison is only on the relaxation's coarser k-points."]}, "run_times": {"this_property": ["The learned potential PET-OMat, relaxations of a supercell with a vacancy (95 atoms, 4 defect positions): 1.7 min on 16 vCPUs (AMD EPYC).", "r²SCAN relaxation in a fixed cell, 6 runs (3×3×3 k-mesh, 4 steps): from 41 s (95 atoms) to 3.1 min (95 atoms, spin-polarised) on 16 vCPUs, summing to 11 min.", "r²SCAN single point, 17 runs (95 atoms): from 78 s to 9.4 min (both of those: 3×3×3 k-mesh, spin-polarised) on 16 vCPUs, summing to 71 min.", "r²SCAN single point, 2 runs (12 atoms): 18 s (216 k-points) and 37 s (768 k-points) on 4 vCPUs (Intel Xeon).", "Together these used 22 vCPU-hours.", "Its runs, timed or not, include those on the perfect crystal, but not any shared ones behind its element's energy."]}}